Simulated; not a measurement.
{"property": "capture of carriers at a defect's level", "host": "4H-SiC", "formula": "SiC", "space_group": "P6_3mc", "defect": "Pt on a site of Si", "symbol": "Pt_Si", "level": "(+2/+1)", "lies_on": "the hexagonal site of Si", "series": ["Capture at the levels of Pt_Si in 4H-SiC", "Capture at the (+2/+1) level of Pt_Si in 4H-SiC, alone and with a neighbouring defect", "Capture at the (+2/+1) level of defects on a site of Si in 4H-SiC", "Capture at the (+2/+1) level of Pt on a group-IV site, in several hosts"], "method": "Every value is calculated by DFT, and not measured, in our plane-wave PAW DFT code. Each is under its method's name: the screened hybrid HSE06; DD-r²SCAN, which is r²SCAN with a share of 1/ε∞ = 0.151 of unscreened exact exchange; the middle-range hybrid HISS; or plain r²SCAN, whose gap is too narrow. The cell has 160 sites, on r²SCAN's lattice, with a shifted 2×2×2 k-mesh and smooth cutoffs centred on 390 eV (HSE06 and HISS) and 570 eV (DD-r²SCAN and r²SCAN). Each charge's start came from a search of many sites, shapes and spins in r²SCAN and HSE06. HSE06 relaxed those starts. To find two states that a downhill path joins, one charge's structure is then given the other charge and relaxed. Each method relaxed both states at those spins, and followed each along the line through the minima, with closed shells kept unpolarised. Lower electronic states were searched for at both minima's structures, and not at the other points. The points take a looser SCF tolerance than the default, which moved a test's energy by under 0.2 meV. Where the carrier leaves its orbital on the defect, the difference of the two curves is extended as a straight line. Levels have Kumagai and Oba's correction (Phys. Rev. B 89, 195205), and count from that method's own band edges. The ions beyond the cell are added, as a second vibration that a point charge displaces, to the relaxation energies, Huang–Rhys factors, light, barriers and cross-sections. Cross-sections follow Alkauskas, Yan and Van de Walle (Phys. Rev. B 90, 075202), on each method's anharmonic curves. All take HSE06's electron–phonon coupling with the bands within 26 meV of the edge, uncorrected for the cell's charge, and a point charge's Sommerfeld factor at HSE06's harmonic mean mass. That analysis is by our own code. There is no spin–orbit coupling, dispersion term, vibrational entropy or narrowing of the gap by vibrations.", "lab_check": {"result": "This kind missed most of the marks that were set before it was compared with measurements. Only its levels passed. The figures are HSE06's, mostly for Si, Ge and GaN, and no gate oxide or silicon nitride was checked.", "levels": "Passed in HSE06 and DD-r²SCAN, and missed in the other two. 55 of 57 were found, and missed by 0.13 eV on average (10% of the gap), and by up to 0.67. DD-r²SCAN's missed by 0.13, HISS's by 0.18 and r²SCAN's by 0.28. Differences within a host missed by 0.14 eV, which is 90% of their mean size, though those over 0.2 eV had the right sign in 93% of pairs. The only three in oxides (Ga₂O₃ and ZnO) were all about 0.4 eV too shallow (34 to 71% of their depth). HSE06's gaps of GaN and AlN are 8% too narrow, and the other hybrids' 5 to 16% too wide. Oxides' gaps may be further off.", "relaxation_energies": "Missed. 20 were too large by 0.17 eV on average (53% of the measured mean), as an offset and not a factor, and the other hybrids' were larger still. In GaN about 0.07 eV of that comes from how the measured ones are defined. Changes within a host were good to 28%, and those over 0.1 eV had the right sign in 96% of pairs. Ten phonon energies were 37% too low, largely as they leave out the ions beyond the cell.", "light": "Missed. All 16 energies were too low, by 0.45 eV on average (17%; DD-r²SCAN's missed by 12% and HISS's by 11%) and by up to 1.3 in ZnO, though changes over 0.2 eV within a host all had the right sign. Ten widths in GaN were within 11% on average, but their order was unreliable.", "cross_sections": "Missed badly. 30 of 44 got a value. The 16 that release under three times their relaxation energy were off by a median factor of 10, and by up to 10⁵. The other 14 were off by a median factor of about 6,000, and by up to 10¹⁰ or more, nearly all too low, as were all 7 at attractive centres.", "barriers": "Missed. The cross-sections' own had a value for only 11, which missed by 0.02 eV on average, or as much as their size. Of the 16 classical barriers on the curves, 8 were under 0.1 eV, and the rest were 0.12 to 2.3 eV. So a high barrier or a small cross-section here doesn't show that the real capture is slow."}, "known_error": "A random sample, of 69 levels of 25 defects, was repeated in HSE06 in a cell about twice as large, at one k-point. In gaps over 2 eV the levels moved by 0.3% of the gap on average, the relaxation energies by 1.5% of their mean and the barriers by 5% of theirs. In narrower gaps those were 1.3%, 7% and 27%, the last mostly in a few cases. Cross-sections typically moved under twofold, but at worst by over 10⁵ (in Ge). By the later, fuller set of those repeats, about one in nine distances between the minima, and one in seven Huang–Rhys factors, moved by 10% or more. Searching 26 crossings in all coordinates changed their barriers by about 20% of their mean, and lowered 5 by over 0.1 eV. In a small cell, VASP's HSE06 repeated 172 sums of the two relaxation energies to 0.3% of their mean in the wider gaps, and to 0.5% in the narrower. In one more it ended in another electronic state, and was 55% higher. A barrier that rests on an extended curve is rough. Searching 47 defects again, with three times the random moves, found a state that was over 0.1 eV lower at 5 of their 154 stable charges (3%), all in oxides.", "definitions": "Q is the mass-weighted distance along the straight line from the higher charge's minimum (x = 0) to the lower's (x = 1). A charge's relaxation energy is its energy at the other's structure above its own minimum. Its phonon energy is from the cell's curvature along Q about that minimum, and its Huang–Rhys factor counts the phonons in its relaxation. A barrier on the curves is the least classical energy at which the two states meet, with the carrier at its band's edge. Tunnelling or a crossing off the line can make a real activation energy far lower, and a repulsive centre's field adds to it. Marcus's is (released − λ)²/4λ, for the mean relaxation energy λ, where the two are within twofold. A capture is inverted if it releases more than the final charge's relaxation energy. Light's energies are vertical ones, between the level and that band's edge. They're given where they lie in the gap and both charges keep the carrier on the defect, and don't show that it glows. A width is at half height, for a Gaussian. It takes one vibration along the line for all those in the cell, and so is narrower than they would give wherever soft and stiff ones both take part. A cross-section is for direct capture by many phonons alone, into one final structure, and is the coefficient over √(3kT/m), with the density-of-states mass. It leaves out capture through excited or hydrogen-like states, other vibrations, Auger capture and light, so a real one can be far larger. The carrier is taken to be in its band, though many oxides trap holes by themselves. A host's atom between the sites, with an empty site beside it, has sometimes just swung aside by about 1 Å, with its bonds whole. A small v is a vacancy.", "band_gap_eV": {"HSE06": 3.14, "DD-r²SCAN": 3.5, "HISS": 3.68, "r²SCAN": 2.61}, "level_above_valence_band_eV": {"HSE06": 0.58, "DD-r²SCAN": 0.69, "HISS": 0.72, "r²SCAN": 0.33}, "distance_between_the_minima_u½Å": {"HSE06": 0.85, "DD-r²SCAN": 0.73, "HISS": 0.81, "r²SCAN": 0.68}, "longest_move_of_an_atom_Å": {"HSE06": 0.09, "DD-r²SCAN": 0.09, "HISS": 0.09, "r²SCAN": 0.08}, "part_of_each_relaxation_energy_from_ions_beyond_the_cell_eV": 0.09, "states": [{"charge": 2, "net_spin_μB": 0, "structure_in_HSE06": "One Pt lies on a 4-fold site of Si, with 4 C at 1.99 to 2.01 Å.", "relaxation_energy_eV": {"HSE06": 0.28, "DD-r²SCAN": 0.28, "HISS": 0.31, "r²SCAN": 0.25}, "phonon_energy_meV": {"HSE06": 48, "DD-r²SCAN": 55, "HISS": 53, "r²SCAN": 54}, "Huang_Rhys_factor": {"HSE06": 4.9, "DD-r²SCAN": 4.2, "HISS": 5.0, "r²SCAN": 3.7}}, {"charge": 1, "net_spin_μB": 1, "structure_in_HSE06": "One Pt lies on a 4-fold site of Si, with 4 C at 2.01 to 2.06 Å.", "relaxation_energy_eV": {"HSE06": 0.3, "DD-r²SCAN": 0.3, "HISS": 0.33, "r²SCAN": 0.26}, "phonon_energy_meV": {"HSE06": 50, "DD-r²SCAN": 58, "HISS": 56, "r²SCAN": 57}, "Huang_Rhys_factor": {"HSE06": 4.9, "DD-r²SCAN": 4.4, "HISS": 5.1, "r²SCAN": 3.8}}], "electron_capture": {"reaction": "Pt_Si(+2) + e⁻ → Pt_Si(+1)", "centre": "attractive", "energy_released_eV": {"HSE06": 2.56, "DD-r²SCAN": 2.81, "HISS": 2.96, "r²SCAN": 2.28}, "barrier_rests_on_an_extended_curve_in": "HSE06, DD-r²SCAN, HISS and r²SCAN", "barrier_on_the_curves_eV": {"HSE06": "over 2.5", "DD-r²SCAN": "over 2.5", "HISS": "over 2.5", "r²SCAN": "over 2.5"}, "Marcus's_barrier_eV": {"HSE06": "over 2.5", "DD-r²SCAN": "over 2.5", "HISS": "over 2.5", "r²SCAN": "over 2.5"}, "emitted_light_eV": {"HSE06": 2.26, "DD-r²SCAN": 2.51, "HISS": 2.62, "r²SCAN": 2.02}, "its_width_at_0_K_eV": {"HSE06": 0.34, "DD-r²SCAN": 0.36, "HISS": 0.37, "r²SCAN": 0.34}, "absorbed_light_that_frees_the_carrier_eV": {"HSE06": 2.85, "DD-r²SCAN": 3.09, "HISS": 3.27, "r²SCAN": 2.53}, "doubts_on_the_cross_section": "In HSE06 the capture releases over three times its relaxation energy, where one vibration gives far too little, and other routes usually take over. An attractive centre often captures much faster through its hydrogen-like states.", "direct_multiphonon_cross_section_at_300_K_cm²": {"HSE06": "under 1e-24", "DD-r²SCAN": "under 1e-24", "HISS": "under 1e-24", "r²SCAN": "under 1e-24"}, "in_HSE06": {"coupling_eV_per_u½Å": 0.038, "coupling_taken_at": "Pt_Si(+1)", "Sommerfeld_factor_at_300_K": 19.0}}, "hole_capture": {"reaction": "Pt_Si(+1) + h⁺ → Pt_Si(+2)", "centre": "repulsive", "energy_released_eV": {"HSE06": 0.58, "DD-r²SCAN": 0.69, "HISS": 0.72, "r²SCAN": 0.33}, "barrier_on_the_curves_eV": {"HSE06": 0.08, "r²SCAN": 0.01}, "Marcus's_barrier_eV": {"HSE06": 0.07, "DD-r²SCAN": 0.14, "HISS": 0.12, "r²SCAN": 0.01}, "emitted_light_eV": {"HSE06": 0.29, "DD-r²SCAN": 0.41, "HISS": 0.41, "r²SCAN": 0.08}, "absorbed_light_that_frees_the_carrier_eV": {"HSE06": 0.88, "DD-r²SCAN": 0.99, "HISS": 1.06, "r²SCAN": 0.59}, "direct_multiphonon_cross_section_at_300_K_cm²": {"HSE06": 2.1e-19, "DD-r²SCAN": 6e-20, "HISS": 7.7e-20, "r²SCAN": 4.9e-19}, "its_range_among_the_hybrids_in_decades": 0.5, "in_HSE06": {"coupling_eV_per_u½Å": 0.0088, "coupling_taken_at": "Pt_Si(+2)", "Sommerfeld_factor_at_300_K": 0.0028, "coefficient_at_300_K_cm³_per_s": 2e-12, "cross_section_cm²": {"150 K": 3.1e-20, "450 K": 5.8e-19}, "its_activation_energy_near_300_K_eV": 0.07}}, "agreement_between_methods": {"the_level_lies": {"in the gap's lower half": "HSE06, DD-r²SCAN, HISS and r²SCAN"}, "the_lower_barrier_on_the_curves_is": {"the hole's": "HSE06, DD-r²SCAN, HISS and r²SCAN"}, "the_electron's_capture_is": {"inverted": "HSE06, DD-r²SCAN, HISS and r²SCAN"}, "the_hole's_capture_is": {"inverted": "HSE06, DD-r²SCAN, HISS and r²SCAN"}, "range_of_λ_among_the_hybrids_as_percent_of_its_mean": 10}, "atoms_in_HSE06": {"orbital_that_takes_the_carrier": "By Löwdin's projections at x = 0.5 and one k-point, which can make like atoms differ, it has 30% on C4 (mostly p), 26% on Pt1 (mostly d), 8% on C1 (mostly p) and 6% on C2 (mostly p), and 4% on the half of the atoms that is furthest from the defect.", "bonds_and_near_distances_that_change_most_Å_from_+2_to_+1": ["C4–Si5 1.914 → 1.858", "C4–Pt1 2.010 → 2.062", "Si2–C1 1.922 → 1.873", "Si1–C2 1.922 → 1.878", "Si4–C4 1.913 → 1.873", "Si3–C4 1.913 → 1.877"], "columns": "atom | place at x = 0, in Å from the defect's middle | move to x = 1, in Å | moments at x = 0 and 1, in μB | Bader charges likewise", "nearest_atoms": ["Pt1 | 0.00 0.00 0.00 | -0.01 0.00 0.03 | 0.00 0.32 | 0.45 0.39", "C1 | -1.63 0.94 -0.65 | -0.01 -0.01 -0.05 | 0.00 0.06 | -2.00 -2.10", "C2 | 0.00 -1.88 -0.64 | -0.01 0.00 -0.04 | 0.00 0.05 | -2.00 -2.09", "C3 | 1.63 0.94 -0.64 | 0.00 0.00 -0.01 | 0.00 0.03 | -2.00 -2.06", "C4 | 0.00 0.00 2.01 | 0.03 0.01 0.08 | 0.00 0.19 | -2.02 -2.27", "Si1 | 0.00 -1.78 -2.56 | -0.01 0.00 0.00 | 0.00 0.03 | 2.86 2.88", "Si2 | -1.54 0.89 -2.56 | -0.01 0.00 0.00 | 0.00 0.03 | 2.86 2.88", "Si3 | -1.58 0.91 2.57 | 0.03 -0.01 0.01 | 0.00 0.02 | 2.86 2.87", "Si4 | 0.00 -1.83 2.57 | 0.01 0.03 0.01 | 0.00 0.02 | 2.86 2.87", "Si5 | 1.59 0.92 2.57 | -0.01 -0.01 0.02 | 0.00 0.03 | 2.86 2.88"]}, "curves_in_HSE06": {"columns": "x | Q in u½Å | the cell's energy in eV above its own minimum, of Pt_Si(+2) | of Pt_Si(+1). Brackets mark a point that the curve leaves out, as one charge's electrons are changing their state there or before it, and a dash one that wasn't obtained.", "points": ["-3.68 | -3.13 | 2.597 | –", "-2.69 | -2.29 | 1.398 | –", "-1.76 | -1.49 | 0.598 | –", "-0.85 | -0.72 | 0.139 | (0.559)", "0.00 | 0.00 | 0.000 | 0.211", "0.25 | 0.21 | 0.012 | 0.120", "0.50 | 0.42 | 0.049 | 0.053", "0.75 | 0.64 | 0.110 | 0.013", "1.00 | 0.85 | 0.196 | 0.000", "1.81 | 1.54 | 0.641 | 0.143", "2.65 | 2.25 | 1.379 | 0.605", "3.50 | 2.97 | 2.400 | 1.405", "4.39 | 3.72 | (3.751) | 2.604"]}, "host_crystal": {"primitive_cell_Å": ["3.0779 0.0000 0.0000", "-1.5390 2.6655 0.0000", "0.0000 0.0000 10.0772"], "supercell_matrix": [[0, 4, 0], [2, -1, -1], [-5, -2, 0]], "nearest_image_Å": 12.3, "means_over_directions_in_r²SCAN": {"optical_permittivity": 6.64, "static_permittivity": 10.0, "mean_longitudinal_optical_phonon_meV": 121}, "masses_of_one_band_and_valley_in_HSE06": {"electron": {"density_of_states": 0.35, "harmonic_mean": 0.34}, "hole": {"density_of_states": 1.6, "harmonic_mean": 0.68}}}, "run_times": ["HSE06 relaxation and search for lower electronic states in our DFT code, 3 runs (160 atoms): 19 to 29 s each on one H200.", "HSE06 in our DFT code: both charges' relaxations, the points of both curves, and the searches for lower electronic states (160 atoms): 211 s on one H200.", "HSE06 relaxation of the perfect supercell, and band edges in the primitive cell, in our DFT code (160 atoms): 12 s on one H200.", "HSE06 electron–phonon couplings with the band edges in our DFT code (160 atoms): 97 s on one H200.", "DD-r²SCAN in our DFT code: both charges' relaxations, the points of both curves, and the searches for lower electronic states (160 atoms): 327 s on one H200.", "DD-r²SCAN relaxation of the perfect supercell, and band edges in the primitive cell, in our DFT code (160 atoms): 17 s on one H200.", "HISS in our DFT code: both charges' relaxations, the points of both curves, and the searches for lower electronic states (160 atoms): 241 s on one H200.", "HISS relaxation of the perfect supercell, and band edges in the primitive cell, in our DFT code (160 atoms): 33 s on one H200.", "r²SCAN in our DFT code: both charges' relaxations, the points of both curves, and the searches for lower electronic states (160 atoms): 1,576 s on 32 vCPUs (AMD EPYC).", "r²SCAN relaxation of the perfect supercell, and band edges in the primitive cell, in our DFT code (160 atoms): 28 s on 32 vCPUs (AMD EPYC)."]}